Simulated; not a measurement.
{"formula": "Sr3Ac2N4", "space_group": "C2/m", "property": "optical response and colour of a metal", "method": {"name": "r²SCAN", "program": "dft", "known_error": "In our tests on 21 metals, its reflectance near 633 nm missed the measured one by 4 percentage points in the median, but by 19 to 28 in copper, TiN and AuAl₂, and in an earlier test by 38 in VN."}, "notes": ["The spectrum is that of independent particles, without local fields or spin–orbit coupling. The free electrons' damping isn't calculated, but taken as 0.1 eV. The transitions between bands are smeared by 0.1 eV, and their lifetimes, which would smooth peaks and dips, are left out.", "A reflectance is a flat surface's at normal incidence, and the colour is that of its mirror reflection in daylight. They and ε are means over polarisations. The film is free-standing and has that mean ε, and the sunlight is AM1.5G. The sphere is far smaller than the wavelength, and a value for a range is a mean over photon energy. The dip is the lowest clear local minimum from 390 to 750 nm, and its place is only rough."], "caution": "The crystal's structure or ground state is in some doubt; see the notes after the results.", "structure": {"cell": {"a": 12.695, "b": 3.802, "c": 9.525, "beta": 119.05}, "sites": [["Sr", "2a", 0, 0, 0], ["Sr", "4i", 0.2147, 0, 0.8302], ["Ac", "4i", 0.3993, 0, 0.6239], ["N", "4i", 0.1931, 0, 0.316], ["N", "4i", 0.4051, 0, 0.1181]], "relaxed_in": "r²SCAN", "starting_structure": "a calculated one from the Alexandria database"}, "values": {"unscreened_plasma_energy_of_free_electrons_eV": null, "polarisation_of_plasmon_and_onset": "none, as they are those of the mean ε", "lowest_plasmon_eV": null, "interband_onset_eV": null, "reflectance_percent": {"450 nm": 27, "550 nm": 30, "633 nm": 25, "650 nm": 25}, "permittivity_at_633_nm": {"ε1": 6.9, "ε2": 4.7}, "dip_in_reflectance": {"wavelength_nm": 650, "reflectance_percent": 25}, "interband_ε2": {"0.5 eV": 6.9, "0.75 eV": 6.1, "1 eV": 6.4, "1.25 eV": 5.2, "1.5 eV": 4.2, "2 eV": 4.6, "3 eV": 4.8, "5 eV": 4.6}, "colour_CIELAB": {"L*": 61, "a*": -8, "b*": 2, "C*": 8}, "sunlight_absorbed_by_an_opaque_piece_percent": 72, "daylight_through_a_10_nm_film_percent": 52, "width_of_hyperbolic_range_eV": 0.0, "absorption_of_a_small_sphere_in_water_um2_per_um3": {"400 to 700 nm": 13, "700 to 1350 nm": 5.9}, "mean_interband_ε2_from_800_to_2500_nm": 5.6}, "ground_state": {"method": "r²SCAN", "program": "dft", "energy_above_hull_meV_per_atom": 49, "magnetic_order": "none"}, "notes_on_the_results": {"notes": ["In this method it is a semimetal, whose few free carriers depend on how the Fermi level is smeared. Their plasma energy comes out about 0.9 eV (1.2 along b, 0.8 nearly perpendicular to the bc plane and 0.6 at 9° from c), which is too rough to count as a value, and the plasmon gets none either.", "Up to 8 eV, the mean ε₂ of the transitions between bands has local peaks of 7.5 at 2.4 eV and 5.7 at 3.7 eV. It is already over 1 at 0.3 eV, the lowest energy that is looked at, so no onset is given.", "At 633 nm, by axis, ε is 4.5 + 0.56i at 49° from c, 5.9 + 6.7i along b and 10 + 6.8i at 20° from a. Depending on the polarisation, the reflectance runs from 13 to 33%, a contrast of 19 points by the unrounded values.", "Between 0.5 and 5 eV, a small sphere of it in water absorbs with its most prominent peak at 2.92 eV, where its cross-section for each volume is 21 μm² per μm³ and ε is 1.8 + 5.6i for the polarisation that absorbs most. By 5 eV that cross-section has risen further, to 42. The sphere's plasmon needs ε₁ near −3.5 and a small ε₂.", "The remaining notes are on the crystal's structure and ground state.", "The ground state's bands, in r²SCAN, touch or overlap only slightly, and that functional can close a real gap.", "Spin–orbit coupling takes the ground state's density of states at the Fermi level from 0.18 to 0.07 per eV per atom."]}, "run_times": {"this_property": ["r²SCAN single point with independent-particle optics (9 atoms, 300 k-points, 96 empty bands, k·p interpolation between the k-points): 19 min on 16 vCPUs (Intel Xeon)."]}}